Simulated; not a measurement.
{"formula": "CaRu2O6", "space_group": "Pnma", "property": "lattice thermal conductivity", "of": {"temperature_K": 600}, "method": {"name": "the phonons' Boltzmann equation with three-phonon, four-phonon and isotope scattering but none by spins, and wave-like tunnelling between branches, on forces from r²SCAN", "program": "The DFT code, phono3py 4.13 and FourPhonon 1.3, with our own scripts for the force constants", "known_error": "In our test of r²SCAN near 300 K on 44 crystals that are bonded in three dimensions, it lay typically 13% above single crystals' measured values and 50% above polycrystals', and one in ten was off by a factor of 2. None of those was a metal or a magnet, or held hydrogen."}, "notes": ["The crystal is taken as perfectly ordered, and any mixing of its elements on one kind of site, as in a solid solution, would usually lower the conductivity, and greatly if their masses differ widely.", "The conductivity is a mean over directions, for the perfect lattice as it is at 0 K, whether or not that survives to this temperature.", "The force constants were fitted to the forces in 40 randomly displaced supercells, with Born charges found by perturbation theory with PBEsol+U, on the crystal as relaxed in that, with a U of 3.5 eV on Ru.", "The forces are those of the antiferromagnetic state that was calculated, at 0 K. Heat that the spins carry is left out, and so is their scattering of phonons. That scattering would lower the lattice's part, above all where the spins are disordered. In our test at 300 K, MnF₂, MnO and MnTe, and NiO and Fe₂O₃ with a U, came out at 0.7 to 1.4 times their measured conductivities, but Cr₂O₃ at 3.4 times.", "The strongest bonds set the cubic forces' share, which says little of a loosely held atom.", "The carriers' medians are weighted by the heat that each mode carries, and that of the free path needn't be the product of the other two. These medians follow whichever modes still carry the heat, so more scattering can raise them.", "Branches are counted from the lowest at each wavevector.", "The phonons' mesh has 135 wavevectors, and a listed mode's share of the heat is that of all its equivalent wavevectors together. The modes nearest Γ also stand for the longer waves that the mesh misses, so their shares, and those of the lowest frequencies, depend on the mesh.", "Tunnelling between branches is in the conductivity, and is left out of the shares of the heat and of the medians.", "An element's sites are numbered in the order in which the structure lists them.", "The heat capacity and the diffusivity too are the vibrations' alone.", "Wavevectors q are in the reciprocal axes of the conventional cell.", "The remaining notes are on the crystal's structure and ground state.", "r²SCAN can choose the wrong magnetic order, or give one to a crystal that really has none."], "caution": "The crystal's structure or ground state is in some doubt; see the notes after the results.", "structure": {"cell": {"a": 10.782, "b": 7.309, "c": 5.294}, "sites": [["Ca", "4c", 0.0456, 0.25, 0.0452], ["Ru", "8d", 0.1394, 0.501, 0.5589], ["O", "4c", 0.1446, 0.25, 0.4457], ["O", "4c", 0.3744, 0.25, 0.1733], ["O", "8d", 0.0231, 0.5418, 0.2742], ["O", "8d", 0.2177, 0.0627, 0.8676]], "relaxed_in": "r²SCAN", "starting_structure": "a guess, made by putting other elements into another crystal's structure, and relaxing or resizing it with learned potentials"}, "values": {"conductivity_W_per_m_K": 3.8, "conductivity_by_axis_W_per_m_K": {"a": 3.2, "b": 5.0, "c": 3.2}, "isotopically_pure_conductivity_W_per_m_K": 3.8, "conductivity_in_100_nm_grains_W_per_m_K": 3.2, "conductivity_by_axis_within_one_100_nm_grain_W_per_m_K": {"a": 2.7, "b": 4.3, "c": 2.6}, "frequency_below_which_heat_is_carried_in_100_nm_grains_cm-1": {"50%": 89, "90%": 295}, "percent_of_heat_by_the_lowest_three_branches_in_100_nm_grains": 57, "lattice_thermal_diffusivity_mm2_per_s": 1.1, "isochoric_heat_capacity_MJ_per_m3_K": 3.31, "heat_carriers": {"median_free_path_nm": 14, "median_speed_km_per_s": 3.4, "median_lifetime_ps": 3.8, "percent_of_heat_capacity_that_carries_half_the_heat": 0.86}, "frequency_below_which_heat_is_carried_cm-1": {"50%": 81, "90%": 241}, "percent_of_heat_by_frequency_cm-1": {"0 to 50": 25, "50 to 100": 41, "100 to 150": 16, "150 to 200": 5, "200 to 250": 4, "250 to 300": 2, "300 to 350": 1, "350 to 400": 1, "400 to 450": 1, "over 450": 5}, "percent_of_heat_by_branch": {"1": 25, "2": 22, "3": 16, "4": 6, "5": 4, "6": 2, "7 to 108": 25}, "modes_that_carry_the_most_heat": [{"branch": 3, "at": "q = (0, 1/5, 0)", "equivalent_wavevectors": 2, "frequency_cm-1": 74, "speed_km_per_s": 7.8, "lifetime_ps": 6.1, "percent_of_heat": 3.5}, {"branch": 3, "at": "q = (0, 0, 1/9)", "equivalent_wavevectors": 2, "frequency_cm-1": 45, "speed_km_per_s": 6.3, "lifetime_ps": 13, "percent_of_heat": 3.2}, {"branch": 2, "at": "q = (1/3, 0, 1/9)", "equivalent_wavevectors": 4, "frequency_cm-1": 45, "speed_km_per_s": 3.7, "lifetime_ps": 13, "percent_of_heat": 3.2}, {"branch": 1, "at": "q = (1/3, 1/5, 1/9)", "equivalent_wavevectors": 8, "frequency_cm-1": 55, "speed_km_per_s": 3.7, "lifetime_ps": 7.8, "percent_of_heat": 3.1}, {"branch": 2, "at": "q = (0, 1/5, 1/9)", "equivalent_wavevectors": 4, "frequency_cm-1": 49, "speed_km_per_s": 4.2, "lifetime_ps": 11, "percent_of_heat": 2.8}, {"branch": 3, "at": "q = (0, 1/5, 1/9)", "equivalent_wavevectors": 4, "frequency_cm-1": 81, "speed_km_per_s": 7.0, "lifetime_ps": 3.9, "percent_of_heat": 2.8}, {"branch": 1, "at": "q = (0, 1/5, 1/9)", "equivalent_wavevectors": 4, "frequency_cm-1": 44, "speed_km_per_s": 3.7, "lifetime_ps": 12, "percent_of_heat": 2.4}, {"branch": 2, "at": "q = (1/3, 1/5, 1/9)", "equivalent_wavevectors": 8, "frequency_cm-1": 72, "speed_km_per_s": 4.3, "lifetime_ps": 4.3, "percent_of_heat": 2.3}], "heat_capacity_weighted_anharmonic_linewidth_percent_of_frequency": 3.3, "cubic_forces_at_classical_thermal_displacements_percent_of_harmonic": 22, "four_phonon_percent_of_heat_carrying_phonons_scattering": 7, "tunnelling_percent_of_conductivity": 19}, "ground_state": {"method": "r²SCAN", "program": "dft", "energy_above_hull_meV_per_atom": 0, "magnetic_order": "antiferromagnetic"}, "notes_on_the_results": {"notes": ["The conductivity would be 6% higher without four-phonon scattering, and unchanged in the relaxation-time approximation.", "Our own correction for the longest sound waves, which phono3py's mesh samples poorly, gives 13% of the conductivity.", "The grains' walls are taken to scatter every phonon. The conductivity in grains includes 0.74 W/(m K) of tunnelling, which was calculated again with the walls' scattering added to the modes' widths. The values by axis within one grain include tunnelling.", "Tunnelling isn't calculated again for the mean values without four-phonon scattering and with one isotope of each element, but is held at 0.74 W/(m K).", "By the fitted force constants, the lowest optical mode at Γ is 89 cm⁻¹, moving the atoms mostly along b, with 70% of its kinetic energy on Ru, 17% on O (10% on O3) and 13% on Ca; and the lowest mode of the waves that double the cell, at q = (1/2, 0, 0), is 50 cm⁻¹, moving the atoms mostly along b, with 64% of its kinetic energy on Ru, 25% on O and 11% on Ca. A mode can be low because its atoms are heavy, so these shares needn't show which atom is held most loosely.", "A separate calculation of its harmonic spectrum, by frozen waves, found no imaginary mode at its own wavevectors.", "The remaining notes are on the crystal's structure and ground state.", "Without a U, the gap in r²SCAN of a compound with moments on an open d shell can be several times too narrow.", "The ground state leaves out spin–orbit coupling, which is strong on Ru, and can change or remove the moments, and with them the order and any gap."]}, "run_times": {"this_property": ["Drawing of randomly displaced supercells: 3 s on 4 vCPUs (AMD EPYC).", "r²SCAN single point, 42 runs (spin-polarised): from 77 s (108 atoms, 12 k-points) to 6.1 min (180 atoms, 16 k-points) on 16 vCPUs, summing to 2.4 h.", "r²SCAN single point, 2 runs (180 atoms, 40 k-points, spin-polarised): 7.1 to 7.6 min each on 32 vCPUs (AMD EPYC).", "PBEsol+U single point, 6 runs (36 atoms, 36 k-points, spin-polarised): 50 to 80 s each on 4 vCPUs (AMD EPYC), summing to 6.6 min.", "PBEsol+U single point, 2 runs (36 atoms, spin-polarised): 33 s (96 k-points) and 40 s (108 k-points) on 16 vCPUs (AMD EPYC).", "PBEsol+U search for the lowest filling of the orbitals (36 atoms, 8 k-points, spin-polarised, light settings): 36 s on 4 vCPUs (AMD EPYC).", "PBEsol+U relaxation (36 atoms, 48 k-points, spin-polarised, 5 steps): 42 s on 16 vCPUs (Intel Xeon).", "PBEsol+U single point with band energies, 2 runs (36 atoms, 108 k-points, spin-polarised): 41 s (bands at 4 k-points) and 92 s (bands at 84 k-points) on 16 vCPUs (AMD EPYC).", "PBEsol+U DFPT permittivity and Born charges with their ground state (36 atoms, 108 k-points, further k-points of its own for the field's response, spin-polarised): 6.6 min on 16 vCPUs (AMD EPYC).", "phono3py and FourPhonon, phonon Boltzmann transport with three-phonon scattering and randomly sampled four-phonon processes, after a fit of force constants to given forces (36 atoms, 135 three-phonon q-points): 7.5 min on 16 vCPUs (AMD EPYC).", "Together these used 52 vCPU-hours."]}}